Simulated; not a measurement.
{"property": "XPS core-level shifts at a defect", "host": "4H-SiC", "formula": "SiC", "space_group": "P6_3mc", "defect": "Ti on a site of Si next to an interstitial O", "symbol": "Ti_Si–O_i(0)", "charge": 0, "series": ["Core-level shifts of O in 4H-SiC", "Core-level shifts of Ti in 4H-SiC", "Core-level shifts of the host's atoms around a guest on a site of Si next to an interstitial O in 4H-SiC"], "method": "Every value is calculated by DFT, and not measured, in the plane-wave PAW program VASP 6.6.1. The cell has 160 sites, on a lattice from r²SCAN in our DFT code, with one mean-value k-point, a cutoff of 410 eV and the PAW files C, O, Si_GW and Ti_sv. The start is the lowest state of this charge in an earlier search of many sites, shapes and spins, in r²SCAN and HSE06. Its relaxation is in the meta-GGA r²SCAN, as a closed shell. That state's bonds, charges and core levels are used to choose at most three atoms, within 5.5 Å of the defect. On that structure, r²SCAN, the screened hybrid HSE06 and the GGA PBEsol give each one's binding energy as the difference of two total energies (ΔSCF), without and with a whole core hole. Its electron leaves the cell, the valence electrons relax, and the atoms and the other core electrons are held. The hole has no spin, and there is no spin–orbit coupling. Such an energy holds a constant of the PAW file, so only its shift is given, from a reference in the same supercell. Our own code aligns each cell with the perfect one by its far atoms' core levels, and takes out the potential of a charged defect's images, as Kumagai and Oba's point charges (Phys. Rev. B 89, 195205) in the crystal's calculated static permittivity. Bader charges are from critic2, with the smooth valence density summed in the whole density's basins, so they can differ from all-electron ones. The warm-ups start from neutral atoms' density, which in a charged cell draws a harmless warning from VASP's mixer (BRMIX).", "definitions": "A positive shift is to a higher binding energy. It's that between two peaks of one sample, with one Fermi level, in the limit of few defects. A defect that moves the Fermi level also moves all the peaks together, which isn't counted. A charged defect's own potential is counted, with no screening by free carriers or by a nearby defect of the other sign. The initial-state part is from the Kohn–Sham core level in the ground state, and the screening part is the rest, which is negative where the electrons screen the hole better than at the reference. The final state is the one that an SCF with a closed shell reached, and there are no satellites, widths or intensities. Few atoms lie beside a dilute defect, so a shift doesn't show that its peak could be seen. A small v is a vacancy.", "lab_check": "This method missed its lab check, whose mark was a mean miss of 25%. On 36 shifts of a host's atom with one or two known bonds changed, r²SCAN's mean miss was 0.63 eV, or 56% of the measured shifts' mean size (59% in HSE06 and 52% in PBEsol). Of the 34 that were measured at 0.3 eV or more, it gave 33 the right sign and 1 almost no shift, but it gave the smaller shift of Si–H in silicon the wrong sign. All are lines of O, C, Si, Ge or As, so no metal's line was checked, and none was measured at a lone defect in a bulk crystal. They are of the same bond at a surface, at an interface or in a film, where its strain, screening and charge differ. Our shift was too large in 13 of the 14 where our defect was charged (mostly O–H), and too small in 15 of the 22 where it was neutral. On 6 shifts between two forms of a guest, mostly in heavily doped or implanted samples, r²SCAN's mean miss was 2.55 eV (89%), with every sign right. Most of that miss is from two shifts in SiO₂ between forms of opposite charge, which it made about 2.5 times too large.", "known_error": "In our tests in r²SCAN, a cell about twice as large moved 35 shifts at 16 charged defects by a mean 0.02 eV (1.5% of their mean size) and at most 0.08, and 12 shifts at 6 neutral ones by a mean 0.04 eV (6%) and at most 0.15, at a deep defect in silicon. A cutoff of 600 eV with harder PAW files for the light elements moved 20 shifts by a mean 0.01 eV (0.7%). Like atoms' core levels in the perfect cells differ by up to 0.04 eV, and mostly by under 0.01, so a shift of under 0.1 eV means little. Searching 61 defects again, with three times the random moves, found a lower state at 7 of their 183 stable charges (4%).", "lines": [{"line": "O 1s", "atom": "O1", "which": "the defect's own O", "neighbours_in_r²SCAN": "1 C at 1.41 Å, 1 Si at 1.62 Å and 1 Ti at 1.91 Å", "Bader_charge_in_r²SCAN_e": -1.4, "against": "the line of O_C(+2) in the same crystal", "shift_eV": {"r²SCAN": -1.53, "HSE06": -1.49, "PBEsol": -1.32}, "agreement_between_methods": "The three methods agree on the sign. They span 0.21 eV, or 15% of their mean size.", "parts_in_r²SCAN_eV": {"initial_state": -2.28, "screening": 0.75}, "alignment_and_images_included_in_r²SCAN_eV": -0.6, "reference_sites_in_r²SCAN": [{"neighbours": "4 Si at 2.00 to 2.02 Å", "Bader_charge_e": -1.66}]}, {"line": "Ti 2p", "atom": "Ti2", "which": "the defect's own Ti", "neighbours_in_r²SCAN": "1 O at 1.91 Å and 4 C at 2.01 to 2.04 Å", "Bader_charge_in_r²SCAN_e": 1.79, "against": "the line of Ti_Si(0) in the same crystal", "shift_eV": {"r²SCAN": -0.19, "HSE06": -0.2, "PBEsol": -0.16}, "agreement_between_methods": "The three methods agree on the sign. They span 0.04 eV, or 22% of their mean size.", "parts_in_r²SCAN_eV": {"initial_state": -0.22, "screening": 0.03}, "alignment_and_images_included_in_r²SCAN_eV": 0.04, "reference_sites_in_r²SCAN": [{"neighbours": "4 C at 2.00 to 2.02 Å", "Bader_charge_e": 1.77}]}, {"line": "C 1s", "atom": "C3", "which": "the C whose bonds the defect changes most, or one of several such, which is on or near a site of its own, 1.4 Å from the nearest part of the defect", "neighbours_in_r²SCAN": "1 O at 1.41 Å, 2 Si at 1.81 Å and 1 Ti at 2.04 Å", "Bader_charge_in_r²SCAN_e": -1.24, "against": "the line of C on the same kind of site in the perfect crystal", "shift_eV": {"r²SCAN": 0.67, "HSE06": 0.69, "PBEsol": 0.67}, "shift_from_the_mean_line_of_all_its_sites_eV": {"r²SCAN": 0.65, "HSE06": 0.67, "PBEsol": 0.65}, "agreement_between_methods": "The three methods agree on the sign. They span 0.02 eV, or 3% of their mean size.", "parts_in_r²SCAN_eV": {"initial_state": 0.63, "screening": 0.04}, "alignment_and_images_included_in_r²SCAN_eV": 0.06, "reference_sites_in_r²SCAN": [{"is_this_atom's": true, "share": 0.5, "neighbours": "4 Si at 1.88 to 1.90 Å", "Bader_charge_e": -2.73, "shift_from_the_mean_eV": -0.03}, {"share": 0.5, "neighbours": "4 Si at 1.89 Å", "Bader_charge_e": -2.73, "shift_from_the_mean_eV": 0.03}]}], "structure_in_r²SCAN": {"shape": "One O lies 0.89 Å from a 4-fold site of C, with 1 C at 1.41 Å, 1 Si at 1.62 Å and 1 Ti at 1.91 Å. One Ti lies on a 4-fold site of Si, with 1 O at 1.91 Å and 4 C at 2.01 to 2.04 Å. Those two atoms are 1.91 Å apart. Of the host's other atoms, these have drawn apart: Si–C from 1.90 to 2.79 Å. The site of C that holds C and O is of kind 1 of 2, which has 4 Si at 1.88 to 1.90 Å in the perfect crystal. The site of Si that holds Ti is of kind 1 of 2, which has 4 C at 1.88 to 1.89 Å in the perfect crystal.", "largest_force_eV_per_Å": 0.01, "triplet_above_the_closed_shell_at_this_structure_and_k_point_eV": 2.79, "nearest_and_most_shifted_atoms": {"columns": "atom, x, y and z (Å from the defect's middle), Bader charge (e), and initial-state shift (eV; C 1s, O 1s, Si 2p and Ti 2p) from its own site in the perfect crystal, or for one of the defect's own atoms from its reference", "rows": ["O1 0.574 0.335 -0.683 -1.40 -2.28", "Ti2 -0.574 -0.335 0.684 +1.79 -0.22", "C3 1.189 0.684 0.534 -1.24 +0.63", "Si4 0.959 0.553 -2.242 +2.84 +0.30", "C5 -0.533 -2.218 -0.012 -2.51 -0.39", "C6 -2.187 0.641 -0.015 -2.51 -0.38", "C7 -0.519 -0.301 2.721 -2.55 -0.53", "C8 -0.605 -0.351 -2.645 -2.72 -0.19", "Si9 1.055 2.470 0.810 +2.76 -0.30", "Si10 2.669 -0.327 0.812 +2.75 -0.29", "C11 1.016 2.370 -2.538 -2.75 +0.12", "C12 2.562 -0.307 -2.536 -2.75 +0.13", "Si13 -2.090 0.582 -1.892 +2.73 +0.03", "Si14 -0.536 -2.102 -1.888 +2.73 +0.02", "Si15 -2.076 -2.997 0.664 +2.74 -0.03", "Si16 -3.634 -0.304 0.664 +2.74 -0.04", "C17 2.555 -2.056 0.057 -2.72 +0.20"]}, "references": {"O_C(+2)": "One O lies on a 4-fold site of C, with 4 Si at 2.00 to 2.02 Å. The site of C that holds O is of kind 1 of 2, which has 4 Si at 1.88 to 1.90 Å in the perfect crystal.", "Ti_Si(0)": "One Ti lies on a 4-fold site of Si, with 4 C at 2.00 to 2.02 Å. The site of Si that holds Ti is of kind 1 of 2, which has 4 C at 1.88 to 1.89 Å in the perfect crystal."}, "primitive_cell_Å": ["3.0779 0.0000 0.0000", "-1.5390 2.6655 0.0000", "0.0000 0.0000 10.0772"], "supercell_matrix": [[0, 4, 0], [2, -1, -1], [-5, -2, 0]], "nearest_image_Å": 12.3}, "run_times": ["r²SCAN relaxation in VASP, with core levels and a triplet's single point, 3 runs (160 to 161 atoms): 411 to 726 s each on 16 vCPUs (AMD EPYC, Intel Xeon).", "r²SCAN relaxation of the perfect cell in VASP, with core levels and Bader charges (160 atoms): 369 s on 16 vCPUs (AMD EPYC).", "r²SCAN single point in VASP, and its Bader charges in critic2, 4 runs (160 to 161 atoms): 205 to 319 s each on 16 vCPUs (AMD EPYC).", "r²SCAN single points without a core hole and with each, in VASP, from a semilocal warm-up, 4 runs (160 to 161 atoms): 382 to 1,418 s each on 16 vCPUs (AMD EPYC, Intel Xeon).", "HSE06 single point without a core hole, in VASP, from a semilocal warm-up, 4 runs (160 to 161 atoms): 464 to 713 s each on 16 vCPUs (AMD EPYC, Intel Xeon).", "HSE06 single point with a core hole, in VASP, from a semilocal warm-up, 7 runs (160 to 161 atoms): 594 to 1,147 s each on 16 vCPUs (AMD EPYC, Intel Xeon).", "PBEsol single points without a core hole and with each, in VASP, from a semilocal warm-up, 4 runs (160 to 161 atoms): 113 to 408 s each on 16 vCPUs (AMD EPYC, Intel Xeon).", "PBEsol single point without a core hole, in VASP, from a semilocal warm-up (160 atoms): 72 s on 16 vCPUs (AMD EPYC)."]}